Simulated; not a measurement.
{"formula": "Sr2ZnMoN4", "space_group": "Pmmn", "property": "elastic stiffness", "method": {"name": "r²SCAN, from the stresses under strains of about 1% with the atoms relaxed, at 0 K", "program": "dft", "known_error": "In our tests of r²SCAN on semiconductors and insulators without moments, the bulk modulus was typically 6% from the measured one (167 crystals), and the shear modulus 4%, mostly too high (57)."}, "notes": ["The constants are the independent ones, in Voigt's notation, with x along a and y in the plane of a and b.", "The remaining notes are on the crystal's structure and ground state.", "The gap in r²SCAN is typically 20 to 30% too narrow, by our tests."], "values": {"bulk_modulus_GPa": null, "shear_modulus_GPa": null, "young_modulus_GPa": null, "poisson_ratio": null, "elastically_stable": false, "elastic_constants_GPa": {"C11": 186, "C12": 47.0, "C13": 56.3, "C22": 182, "C23": 78.0, "C33": 191, "C44": -33.6, "C55": 41.4, "C66": 53.1}, "density_g_per_cm3": 5.18}, "structure": {"origin_choice": 2, "cell": {"a": 5.843, "b": 6.991, "c": 6.164}, "sites": [["Sr", "4e", 0.25, 0.0002, 0.2409], ["Zn", "2a", 0.25, 0.25, 0.7851], ["Mo", "2b", 0.25, 0.75, 0.8017], ["N", "4e", 0.25, 0.5183, 0.6475], ["N", "4f", 0.5026, 0.25, 0.0133]], "relaxed_in": "r²SCAN", "starting_structure": "a calculated one from the Alexandria database"}, "ground_state": {"method": "r²SCAN", "program": "dft", "energy_above_hull_meV_per_atom": 21, "magnetic_order": "none"}, "notes_on_the_results": {"notes": ["The crystal is mechanically unstable, and has no moduli: the strain ε₄ lowers its energy."]}, "run_times": {"this_property": ["r²SCAN relaxation in a fixed cell for the elastic constants, 7 runs (16 atoms, 96 k-points): from 10 s (3 steps) to 21 s (6 steps) on 16 vCPUs (AMD EPYC), summing to 1.8 min."]}}